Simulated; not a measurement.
{"formula": "Cs2HgCl4", "space_group": "Pnma", "property": "Bader charges", "method": {"name": "r²SCAN+rVV10, with Bader's analysis of the density", "program": "our DFT code", "known_error": "In our tests on over 100 crystals, our DFT code's and VASP's mean charges of an element differed by 0.01 e in the median, and by about 0.3 e at most, in perchlorates, where our DFT code's match a calculation with all the electrons."}, "notes": ["A Bader charge is not an oxidation state: in a salt it's usually smaller, and in an alloy it also counts how the atoms share the space.", "Our own script averages the atoms' charges, and gives any maximum of the density on a bond between two like atoms of a non-metal or metalloid to those atoms.", "The values leave out spin–orbit coupling.", "The remaining notes are on the crystal's structure and ground state.", "The gap of a halide in r²SCAN+rVV10 is typically 25 to 35% too narrow, by our tests."], "structure": {"cell": {"a": 9.869, "b": 7.432, "c": 13.136}, "sites": [["Cs", "4c", 0.0186, 0.25, 0.1713], ["Cs", "4c", 0.3849, 0.25, 0.9145], ["Hg", "4c", 0.2877, 0.25, 0.577], ["Cl", "4c", 0.0351, 0.25, 0.9024], ["Cl", "4c", 0.1777, 0.25, 0.4036], ["Cl", "8d", 0.1729, 0.5171, 0.6544]], "relaxed_in": "r²SCAN+rVV10", "starting_structure": "a calculated one from the Materials Project"}, "values": {"mean_charges_e": {"Cs": 0.88, "Hg": 0.83, "Cl": -0.65}, "mean_basin_volumes_Å3": {"Cs": 38.7, "Hg": 24.4, "Cl": 34.7}}, "ground_state": {"method": "r²SCAN+rVV10", "program": "our DFT code", "energy_above_hull_meV_per_atom": 17, "magnetic_order": "none"}, "notes_on_the_results": {"notes": ["The remaining notes are on the crystal's structure and ground state.", "The crystal's relaxation began in space group P2_12_12_1 with 28 atoms in the primitive cell, and ended within 0.03 Å of the higher symmetry of space group Pnma.", "The crystal lies 17 meV per atom above another structure of this formula, one built by analogy with a form of Cs₂CdCl₄, in space group I4/mmm."]}, "run_times": {"this_property": ["Our DFT code, r²SCAN+rVV10 single point with Bader charges (28 atoms, 54 k-points): 36 s on 16 vCPUs (AMD EPYC)."]}}